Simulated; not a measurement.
{"formula": "CsCl", "space_group": "Fm-3m", "property": "relaxed structure and formation energy", "method": {"name": "r²SCAN+rVV10", "program": "dft", "known_error": "On compounds with a large volume per atom in our tests, it missed measured formation enthalpies by 0.06 eV per atom and volumes by 1.7% on average. Its competing phases and elements may have used one too. Put on one zero, their energies agreed within 0.13 meV per atom in nine of ten, but about one magnetic run in fifty ended in another state."}, "notes": ["A learned potential took the relaxation's first steps, and DFT finished it. No distortion of lower symmetry was looked for, except any that an order of spins or orbitals brings, so the crystal may be unstable against one.", "The hull is built from a list of measured and predicted phases of these elements, in the same method. Most of those were relaxed by a learned potential and then loosely by DFT, which in a few left the potential's cell as it was.", "The formation energy is relative to bcc Cs and Cl₂ molecules.", "A real form can lie above another if it is made at high pressure or temperature. DFT can also misrank two forms, as r²SCAN puts rutile above anatase, and hcp Co above bcc.", "The gap of a halide in r²SCAN+rVV10 is typically 25 to 35% too narrow, by our tests."], "structure": {"cell": {"a": 6.923}, "sites": [["Cs", "4a", 0, 0, 0], ["Cl", "4b", 0.5, 0.5, 0.5]], "relaxed_in": "r²SCAN+rVV10", "before_relaxation": {"source": "a calculated one from the Materials Project", "space_group": "Fm-3m", "cell": {"a": 7.013}, "sites": [["Cs", "4a", 0, 0, 0], ["Cl", "4b", 0.5, 0.5, 0.5]]}}, "values": {"formation_energy_eV_per_atom": -2.302, "energy_above_hull_meV_per_atom": 39, "cohesive_energy_eV_per_atom": 3.35, "band_gap_eV": 5.43, "gap_is_direct": false, "least_direct_gap_eV": 5.48, "density_g_per_cm3": 3.37, "volume_Å3_per_atom": 41.48, "magnetic_order": "none", "dimensions_of_bonding": 3, "is_polar": false, "nearest_neighbours_Å": {"Cs–Cl": 3.46}, "neighbours": {"Cs": "6 Cl at 3.46 Å [CsCl₆ octahedron]", "Cl": "6 Cs at 3.46 Å"}, "lowest_mixture_of_other_formulas": [{"formula": "Cs6Cl5", "space_group": "C2/m", "share_of_atoms": 0.786, "formation_energy_eV_per_atom": -2.074, "structure_is_from": "Alexandria"}, {"formula": "CsCl2", "space_group": "I4/mmm", "share_of_atoms": 0.214, "formation_energy_eV_per_atom": -1.64, "structure_is_from": "OQMD"}], "energy_above_that_mixture_meV_per_atom": -322}, "measured": ["The measured melting point is 918 K (quoted by Sangster and Pelton, Journal of Physical and Chemical Reference Data, 1987).", "Measured on CsCl (Pm-3m): band gap 8.3 eV.", "Measured on CsCl (CsCl type, Pm-3m): band gap 8.3 eV (mostly low-temperature values).", "Measured on CsCl (Pm-3m): band gap 8.2 eV.", "Measured on CsCl (Pm-3m): cohesive energy 649 kJ/mol (enthalpy of atomization).", "Measured on CsCl (Pm-3m): cohesive energy 151.3 kcal/mol.", "Measured: density 3.23 g/cm³ (halite type, high-temperature phase).", "Measured on CsCl (Pm-3m): formation enthalpy -433 kJ/mol (298 K).", "Measured on CsCl (α): formation enthalpy -442.83 kJ/mol (single crystal, 298.15 K, solution calorimetry).", "Measured on CsCl (Pm-3m): formation enthalpy -443.04 kJ/mol, or -2.2959 eV/atom (298 K).", "Measured: volume 43.24 Å³/atom (diffraction)."], "notes_on_the_results": {"notes": ["The crystal lies 39 meV per atom above another structure of this formula, a measured one (COD 9008789) in space group Pm-3m. That structure has a formation energy of −2.341 eV per atom and 34.0 Å³ per atom, and is listed with 2 atoms in its primitive cell. On its own mesh of k-points, that structure's gap is 5.8 eV in r²SCAN+rVV10.", "The relaxed crystal is itself among the listed phases, one from the Materials Project, and the Materials Project or the COD lists a sample in its space group.", "No moments survive from a start with parallel spins.", "The band gap is indirect, from X to Γ. The least direct gap lies at Γ."]}, "run_times": {"relaxation_and_ground_state": ["r²SCAN+rVV10 single point (2 atoms, 5×5×5 k-mesh, spin-polarised): 5 s on 4 vCPUs (AMD EPYC).", "r²SCAN+rVV10 relaxation, 2 runs (2 atoms): 6 s (5×5×5 k-mesh, 4 steps) and 6 s (8×8×8 k-mesh, 2 steps) on 4 vCPUs (AMD EPYC).", "r²SCAN+rVV10 single point with band energies, 2 runs (2 atoms, 5×5×5 k-mesh): 4 s (bands at 12 k-points) and 5 s (bands at 47 k-points) on 4 vCPUs (AMD EPYC).", "Together these used 1.7 vCPU-minutes."]}}